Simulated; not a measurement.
{"material": "amorphous SiO₂/largely crystalline HfO₂ with an oxide layer of 50% Hg and 50% Sc", "family": "dipole layers between amorphous silica and largely crystalline hafnia", "design": {"dopant": "Sc", "codopant": "Hg", "share": 50}, "added_cations_1e14_per_cm2": {"Hg": 3.63, "Sc": 3.63}, "method": "Learned potentials made this structure. NEP89 quenched the two films, and PET-MAD relaxed them, and then, with every mass set to 25 u, melted the middle of the stack at 5000 K, held it at 3200 K for 4.5 ps, cooled it to 1400 K in 9 ps and then to 100 K, and relaxed it. r²SCAN at 500 eV (PAW, Γ point, dipole correction) then relaxed it for up to 12 steps, towards 0.12 eV/Å. Atoms tagged 0 stayed where the potentials put them, and those tagged 2 moved as one body. The undoped stacks' and crystalline oxides' values were calculated beforehand in the DFT code, with the same PAW files. A threshold shift is the vacuum step of a blank, which is the same stack with a layer of HfO₂, less this stack's.", "check_against_measurements": "This method missed its check: for six elements, differences between mean shifts were 0.32 V off, where 0.25 was allowed and predicting no change gives 0.44. That supports a large change's direction, and not its size. The other quantities are unchecked. No measured shift was compared for Hg. Measured with Sc alone, in other stacks: −0.05 V for a whole film of its oxide, with fixed charge taken out (Adachi et al., ECS Transactions 11(4), 157, 2007).", "limits": "There is no silicon channel, gate metal or fixed charge, and the layer was put at the interface by hand. The potentials have no explicit long-range electrostatics. PET-MAD's energies favour large dipoles more than r²SCAN's do, so it probably exaggerates differences between layers. The slab's free faces can set its gap. The melt's height is fixed by an assumed volume for each oxide, which the added thickness mostly repeats.", "note": "This is one small glass. Its step scatters from glass to glass by 0.6 to 1.2 V, depending on the layer, so only the mean of many is a prediction. A state's shares are as the DFT code divides it among the atoms, and another division would give other shares.", "zero_of_the_shifts": "The blank only adds HfO₂ to HfO₂, which should shift nothing, yet its vacuum step lies 0.26 ± 0.05 V from that of the stack with no layer, for an unknown cause. So the zero of these shifts is unsure by about that much, and those from the blank were mostly more negative than the measured ones.", "r2SCAN": {"vacuum_step_hafnia_less_silica_eV": -0.88, "slab_gap_eV": 2.299, "highest_filled_state_shares": {"O": 0.95, "Si": 0.0, "Hf": 0.05, "Sc": 0.0, "Hg": 0.0}, "lowest_empty_state_shares": {"O": 0.48, "Si": 0.01, "Hf": 0.06, "Sc": 0.04, "Hg": 0.41}, "threshold_shift_V": -0.508, "largest_force_left_eV_per_angstrom": 0.281, "dopants": {"Hg": {"effective_coordination_number": 2.72, "oxygen_bond_angstrom": 2.142, "share_of_its_oxygens_on_Si": 0.45, "share_of_its_oxygens_on_Hf": 0.73}, "Sc": {"effective_coordination_number": 4.76, "oxygen_bond_angstrom": 2.058, "share_of_its_oxygens_on_Si": 0.16, "share_of_its_oxygens_on_Hf": 0.89}}, "Si_O_Si_bridges": 43, "oxygens_on_one_Si": 10, "O_O_bonds": 0}, "structure_from_the_learned_potentials": {"cell_angstrom": [10.5, 10.5, 29.0], "elements": "O O O Si O O Si Si O O O O O O Si O O Si Si O O O Si O O Si Si Si Si O O O Si Si O O O O O O O O O Si O Si O O O O O O Si Si Si O Si O Si O Si O O Si O Si Si O O O O O O O Hf O O O Hf O O O Hf O O O O Hf Hf Hf O Hf Hf Hf O Hf Hf O Hf O Hf Hf O O O Hf Hf O O O O O Hf O O O Hf O O O Hf Hf O Hf O Hf Hf O O O O O O O O O Hf O O O O O O O O Sc Sc O O Hg O O Sc Hg O O O O Hg Hg O Sc", "tags": "001010111011001110000110000011110101011110001100110011000111111100001100212122211211121222112121112111212212211112122212222121111112221122221212111111111111111111", "positions_angstrom": [[1.993, 1.491, 8.896], [4.124, 2.274, 7.5], [0.708, 10.268, 11.433], [9.264, 4.665, 5.975], [8.837, 9.48, 10.372], [5.684, 2.677, 5.468], [4.472, 9.917, 9.553], [3.721, 4.259, 11.041], [7.839, 1.337, 10.122], [8.797, 4.752, 7.53], [6.63, 9.035, 12.722], [0.661, 5.605, 9.485], [2.145, 7.383, 7.96], [10.11, 0.345, 8.652], [6.613, 5.126, 10.704], [9.698, 8.146, 12.391], [3.5, 3.723, 9.566], [0.971, 0.713, 7.889], [4.201, 2.12, 5.894], [4.209, 0.537, 5.532], [8.827, 8.846, 5.985], [3.802, 2.907, 11.935], [8.592, 0.127, 9.261], [0.707, 1.694, 6.606], [6.186, 9.282, 5.964], [2.077, 8.446, 6.727], [9.853, 7.606, 6.295], [4.667, 9.713, 6.352], [4.411, 1.443, 11.606], [3.289, 0.426, 12.195], [7.183, 3.732, 11.394], [6.742, 4.798, 9.119], [0.854, 7.152, 8.924], [7.365, 2.08, 11.541], [7.365, 2.613, 7.599], [5.071, 5.079, 11.08], [4.688, 10.034, 7.941], [4.954, 7.202, 12.651], [9.276, 5.73, 11.33], [0.636, 8.116, 10.161], [2.956, 9.528, 10.009], [10.065, 7.369, 7.921], [2.804, 2.816, 5.321], [7.881, 3.848, 8.516], [5.436, 8.854, 10.372], [6.213, 9.42, 14.306], [1.689, 9.894, 7.332], [1.978, 3.761, 7.598], [0.523, 3.82, 11.551], [6.915, 6.72, 11.035], [3.549, 8.567, 6.052], [7.71, 10.076, 7.988], [2.294, 9.82, 11.484], [10.175, 4.696, 10.435], [2.926, 2.761, 8.467], [8.186, 3.61, 5.302], [1.425, 3.113, 6.212], [4.64, 0.972, 10.053], [10.189, 9.01, 11.131], [6.995, 0.253, 14.657], [6.011, 7.97, 11.658], [8.325, 1.844, 12.8], [5.945, 1.476, 12.111], [9.38, 6.58, 12.745], [9.304, 6.249, 5.558], [7.235, 2.443, 5.977], [7.643, 9.903, 6.378], [7.726, 0.898, 5.686], [9.131, 3.686, 9.64], [0.198, 6.022, 13.54], [0.268, 4.088, 5.642], [0.856, 7.983, 5.743], [8.292, 4.756, 23.645], [4.336, 8.485, 20.067], [1.748, 3.003, 23.269], [7.168, 0.947, 19.306], [8.29, 1.256, 23.641], [0.276, 10.004, 21.884], [9.663, 8.253, 22.171], [3.075, 6.149, 14.345], [2.046, 3.446, 14.547], [0.274, 3.005, 21.882], [1.83, 4.98, 13.342], [8.831, 5.926, 17.536], [9.144, 4.751, 20.02], [2.999, 10.011, 21.686], [7.447, 8.559, 18.59], [1.749, 10.004, 23.272], [1.749, 6.502, 23.265], [6.999, 6.503, 23.273], [2.649, 8.35, 15.668], [8.334, 2.907, 19.533], [4.415, 8.256, 22.168], [0.544, 1.342, 18.094], [3.043, 8.256, 23.638], [3.226, 10.079, 19.566], [8.338, 6.582, 19.372], [1.783, 1.17, 19.648], [6.996, 3.003, 23.27], [4.566, 9.641, 14.505], [5.798, 1.576, 17.972], [3.338, 10.193, 16.325], [0.6, 1.255, 23.698], [4.693, 10.106, 17.905], [3.043, 4.753, 23.636], [9.662, 1.254, 22.17], [8.586, 9.97, 19.45], [5.852, 8.257, 23.698], [5.525, 3.003, 21.88], [6.596, 3.468, 18.785], [1.786, 1.07, 16.396], [1.088, 5.618, 16.662], [2.997, 2.906, 19.59], [3.001, 6.505, 21.682], [4.03, 4.614, 20.001], [5.527, 6.505, 21.883], [4.41, 1.253, 22.17], [0.602, 4.756, 23.695], [9.652, 2.861, 17.965], [8.25, 10.004, 21.687], [6.998, 10.004, 23.27], [9.661, 4.754, 22.17], [8.293, 8.254, 23.643], [3.004, 2.912, 16.252], [0.602, 8.251, 23.696], [7.398, 2.22, 14.788], [2.846, 6.365, 16.375], [6.4, 6.273, 19.143], [3.963, 4.698, 16.425], [9.606, 1.288, 20.06], [4.309, 1.288, 20.013], [8.249, 6.504, 21.687], [0.277, 6.503, 21.876], [5.851, 4.754, 23.695], [2.138, 9.575, 17.99], [1.77, 3.183, 17.944], [4.414, 4.754, 22.166], [5.849, 1.253, 23.696], [2.996, 2.999, 21.683], [3.042, 1.255, 23.646], [9.497, 8.185, 20.06], [8.247, 3.007, 21.686], [9.784, 10.311, 17.891], [5.529, 10.005, 21.877], [7.16, 1.946, 16.695], [3.483, 8.059, 13.776], [5.098, 4.911, 18.36], [2.28, 8.524, 12.408], [4.196, 6.831, 17.754], [5.878, 5.541, 13.813], [4.268, 2.899, 18.055], [2.675, 5.291, 11.618], [9.943, 4.5, 16.782], [0.273, 8.479, 16.698], [4.361, 1.447, 16.042], [8.128, 6.369, 13.703], [6.431, 8.146, 15.314], [6.127, 3.629, 14.44], [8.503, 7.714, 15.684], [9.991, 3.292, 13.285], [9.184, 3.293, 15.188], [5.516, 8.051, 18.545]]}, "structure_after_r2SCAN": {"cell_angstrom": [10.5, 10.5, 29.0], "elements": "O O O Si O O Si Si O O O O O O Si O O Si Si O O O Si O O Si Si Si Si O O O Si Si O O O O O O O O O Si O Si O O O O O O Si Si Si O Si O Si O Si O O Si O Si Si O O O O O O O Hf O O O Hf O O O Hf O O O O Hf Hf Hf O Hf Hf Hf O Hf Hf O Hf O Hf Hf O O O Hf Hf O O O O O Hf O O O Hf O O O Hf Hf O Hf O Hf Hf O O O O O O O O O Hf O O O O O O O O Sc Sc O O Hg O O Sc Hg O O O O Hg Hg O Sc", "tags": "001010111011001110000110000011110101011110001100110011000111111100001100212122211211121222112121112111212212211112122212222121111112221122221212111111111111111111", "positions_angstrom": [[1.993, 1.491, 8.896], [4.124, 2.274, 7.5], [0.728, 10.247, 11.458], [9.264, 4.665, 5.975], [8.845, 9.474, 10.385], [5.684, 2.677, 5.468], [4.469, 9.888, 9.549], [3.712, 4.206, 11.049], [7.837, 1.322, 10.123], [8.797, 4.752, 7.53], [6.662, 8.885, 12.698], [0.697, 5.594, 9.477], [2.145, 7.383, 7.96], [10.11, 0.345, 8.652], [6.646, 5.036, 10.726], [9.725, 8.149, 12.43], [3.543, 3.702, 9.563], [0.971, 0.713, 7.889], [4.201, 2.12, 5.894], [4.209, 0.537, 5.532], [8.827, 8.846, 5.985], [3.65, 2.839, 11.946], [8.598, 0.111, 9.26], [0.707, 1.694, 6.606], [6.186, 9.282, 5.964], [2.077, 8.446, 6.727], [9.853, 7.606, 6.295], [4.667, 9.713, 6.352], [4.376, 1.407, 11.62], [3.312, 0.349, 12.23], [7.323, 3.705, 11.434], [6.706, 4.724, 9.14], [0.854, 7.152, 8.924], [7.368, 2.041, 11.547], [7.365, 2.613, 7.599], [5.141, 4.864, 11.193], [4.688, 10.034, 7.941], [4.98, 7.052, 12.6], [9.345, 5.78, 11.318], [0.624, 8.108, 10.164], [2.95, 9.518, 9.998], [10.065, 7.369, 7.921], [2.804, 2.816, 5.321], [7.881, 3.848, 8.516], [5.418, 8.793, 10.364], [6.256, 9.213, 14.29], [1.689, 9.894, 7.332], [1.978, 3.761, 7.598], [0.504, 3.832, 11.587], [6.913, 6.635, 10.982], [3.549, 8.567, 6.052], [7.71, 10.076, 7.988], [2.306, 9.77, 11.485], [10.192, 4.718, 10.423], [2.926, 2.761, 8.467], [8.186, 3.61, 5.302], [1.425, 3.113, 6.212], [4.644, 0.935, 10.079], [10.195, 9.002, 11.147], [6.948, 0.11, 14.585], [6.016, 7.874, 11.613], [8.306, 1.723, 12.81], [5.907, 1.552, 12.124], [9.468, 6.573, 12.76], [9.304, 6.249, 5.558], [7.235, 2.443, 5.977], [7.643, 9.903, 6.378], [7.726, 0.898, 5.686], [9.148, 3.71, 9.636], [0.309, 6.018, 13.532], [0.268, 4.088, 5.642], [0.856, 7.983, 5.743], [8.261, 4.337, 23.563], [4.339, 8.079, 19.968], [1.716, 2.584, 23.187], [7.122, 0.529, 19.189], [8.258, 0.837, 23.558], [0.245, 9.585, 21.801], [9.631, 7.834, 22.088], [3.092, 5.834, 14.28], [1.732, 3.377, 14.72], [0.243, 2.586, 21.799], [1.748, 4.757, 13.248], [8.837, 5.487, 17.465], [9.092, 4.323, 19.894], [2.968, 9.592, 21.603], [7.456, 8.132, 18.53], [1.717, 9.585, 23.189], [1.717, 6.083, 23.182], [6.968, 6.084, 23.19], [2.567, 8.053, 15.536], [8.204, 2.48, 19.462], [4.383, 7.837, 22.085], [0.425, 0.93, 18.05], [3.011, 7.837, 23.555], [3.24, 9.687, 19.511], [8.252, 6.142, 19.393], [1.746, 0.788, 19.502], [6.964, 2.584, 23.187], [4.6, 9.292, 14.507], [5.672, 1.21, 17.929], [3.295, 9.813, 16.265], [0.568, 0.836, 23.615], [4.688, 9.76, 17.829], [3.011, 4.334, 23.553], [9.631, 0.835, 22.087], [8.512, 9.55, 19.443], [5.82, 7.838, 23.615], [5.493, 2.584, 21.797], [6.44, 3.063, 18.806], [1.702, 0.688, 16.427], [0.954, 5.836, 16.943], [2.874, 2.551, 19.532], [2.97, 6.086, 21.599], [3.935, 4.235, 19.895], [5.496, 6.086, 21.8], [4.378, 0.834, 22.087], [0.57, 4.338, 23.613], [9.493, 2.404, 17.873], [8.219, 9.585, 21.604], [6.966, 9.585, 23.187], [9.629, 4.335, 22.088], [8.261, 7.835, 23.561], [2.847, 2.527, 16.199], [0.57, 7.832, 23.614], [7.366, 2.058, 14.807], [2.825, 6.116, 16.279], [6.344, 5.877, 19.034], [3.716, 4.336, 16.464], [9.567, 0.849, 19.925], [4.259, 0.938, 19.936], [8.218, 6.085, 21.605], [0.246, 6.084, 21.793], [5.819, 4.335, 23.612], [2.203, 9.09, 17.962], [1.504, 2.926, 17.847], [4.382, 4.335, 22.083], [5.817, 0.834, 23.614], [2.964, 2.58, 21.6], [3.01, 0.836, 23.563], [9.477, 7.746, 19.977], [8.215, 2.588, 21.603], [9.86, 9.674, 17.853], [5.497, 9.586, 21.794], [7.019, 1.701, 16.673], [3.441, 7.798, 13.696], [5.004, 4.527, 18.268], [2.297, 8.445, 12.354], [4.313, 6.541, 17.463], [5.797, 5.382, 13.718], [4.076, 2.484, 17.969], [2.7, 5.276, 11.604], [10.151, 4.013, 16.861], [0.245, 7.787, 17.423], [4.225, 1.112, 15.899], [8.207, 6.241, 13.673], [6.569, 7.997, 15.333], [6.224, 3.591, 14.515], [8.079, 6.692, 15.924], [9.868, 3.215, 13.268], [9.183, 3.084, 15.257], [5.515, 7.715, 18.432]]}, "run_times": ["melt and quench of 2 cells with the learned potential PET-MAD, 64 runs (162 atoms): 2,800 to 8,957 s each on 4 vCPUs (AMD EPYC, Intel Xeon).", "r²SCAN relaxation, 122 runs (162 atoms): 133 to 1,452 s each on 16 vCPUs (AMD EPYC, Intel Xeon).", "HSE06 single point, 2 runs (162 atoms): 422 to 810 s each on 16 vCPUs (AMD EPYC, Intel Xeon)."]}